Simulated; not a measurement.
{"formula": "Li2Ba3Si2", "space_group": "Pbcm", "property": "spin–orbit splittings at the band edges", "method": {"name": "r²SCAN with spin–orbit coupling", "program": "dft", "known_error": "In our tests on 11 semiconductors with no atom heavier than tellurium, r²SCAN's split-off energies were typically 5% under the measured ones (in Carrier and Wei, arXiv:cond-mat/0403409), while its gaps are usually too narrow, and its spin splittings have had only one test against measurement (Sakano et al., arXiv:1205.3005)."}, "notes": ["The bands, and so the gap, were made self-consistent with spin–orbit coupling, with no atom moved.", "The crystal has an inversion, which with time reversal keeps every level twofold, so no band's spins are split.", "Coordinates of k are in the reciprocal axes of the conventional cell."], "caution": "The crystal's structure or ground state is in some doubt; see the notes after the results.", "values": {"r²SCAN_gap_without_the_coupling_eV": 0.36, "r²SCAN_gap_with_the_coupling_eV": 0.37, "valence_top_at": "zone-boundary point k = (0.5, 0, 0)", "conduction_bottom_at": "Γ", "valence_spin_splitting_meV": 0, "valence_spin_splitting_coefficient_α_eV_Å": 0, "conduction_spin_splitting_meV": 0, "conduction_spin_splitting_coefficient_α_eV_Å": 0}, "structure": {"cell": {"a": 6.278, "b": 8.993, "c": 15.028}, "sites": [["Li", "8e", 0.0984, 0.0293, 0.0834], ["Ba", "4d", 0.1595, 0.737, 0.25], ["Ba", "8e", 0.3951, 0.1285, 0.6055], ["Si", "4c", 0.8626, 0.25, 0], ["Si", "4d", 0.324, 0.0883, 0.25]], "relaxed_in": "r²SCAN", "starting_structure": "a calculated one from the Alexandria database"}, "ground_state": {"method": "r²SCAN", "program": "dft", "energy_above_hull_meV_per_atom": 24, "magnetic_order": "none"}, "notes_on_the_results": {"notes": ["Without the coupling, neither edge is a threefold level that lies clear of the other bands, so no split-off energy is given.", "The remaining notes are on the crystal's structure and ground state.", "In r²SCAN, a gap as narrow as this crystal's is often half the real one, or less."]}, "run_times": {"this_property": ["r²SCAN+SOC single point with band energies (28 atoms, 24 k-points, with a search for the band edges over many further k-points): 66 s on 16 vCPUs (Intel Xeon)."]}}